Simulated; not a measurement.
{"formula": "CsPTeO5", "space_group": "P-1", "property": "relaxed structure and formation energy", "method": {"name": "r²SCAN", "program": "dft", "known_error": "On oxides and halides in our tests, it missed measured formation enthalpies by 0.07 eV per atom and volumes by 1% on average. Its competing phases and elements may have used any of our builds. Put on one zero, their energies agreed within 0.13 meV per atom in nine of ten, but about one magnetic run in fifty ended in another state."}, "notes": ["A learned potential took the relaxation's first steps, and DFT finished it. No distortion of lower symmetry was looked for, except any that an order of spins or orbitals brings, so the crystal may be unstable against one.", "The values with spin–orbit coupling rest on a further run, with no atom moved. All the others leave it out.", "The hull is built from a list of measured and predicted phases of these elements, in the same method. Most of those were relaxed by a learned potential and then loosely by DFT, which in a few left the potential's cell as it was.", "A label such as O1 counts that element's sites, in the structure's order.", "Our list of phases has no other structure of this formula, so none was compared.", "The gap in r²SCAN is typically 20 to 30% too narrow, by our tests."], "values": {"formation_energy_eV_per_atom": -1.939, "energy_above_hull_meV_per_atom": 0, "cohesive_energy_eV_per_atom": 4.51, "band_gap_eV": 4.5, "gap_is_direct": false, "least_direct_gap_eV": 4.64, "density_g_per_cm3": 4.21, "volume_Å3_per_atom": 18.31, "magnetic_order": "none", "formation_energy_with_spin_orbit_eV_per_atom": -1.931, "band_gap_with_spin_orbit_eV": 4.46, "least_direct_gap_with_spin_orbit_eV": 4.58, "dimensions_of_bonding": 3, "is_polar": false, "nearest_neighbours_Å": {"P–O": 1.49, "Te–O": 1.88, "Cs–O": 2.94}, "neighbours": {"Cs": "9 O at 2.94 to 3.72 Å [2 more O at 4.32 to 4.41 Å]", "P": "4 O at 1.49 to 1.59 Å", "Te": "5 O at 1.88 to 2.21 Å", "O1": "2 Te at 1.88 and 2.21 Å (104° apart) and 2 Cs at 3.18 and 3.36 Å", "O2": "1 P at 1.55 Å, 1 Te at 2.13 Å (P–O–Te 143°) and 2 Cs at 3.09 and 3.72 Å", "O3 and O5": "1 P at 1.56 to 1.59 Å, 1 Te at 2.06 to 2.12 Å (P–O–Te 119 to 134°) and 1 Cs at 3.08 to 3.36 Å", "O4": "1 P at 1.49 Å and 2 Cs at 2.94 and 2.98 Å"}, "shortest_distances_of_other_pairs_Å": {"Cs–P": 3.74}, "lowest_mixture_of_other_formulas": [{"formula": "CsPO3", "space_group": "P2_1/c", "share_of_atoms": 0.625, "formation_energy_eV_per_atom": -2.452, "structure_is_from": "the Materials Project"}, {"formula": "TeO2", "space_group": "P4_32_12", "share_of_atoms": 0.375, "formation_energy_eV_per_atom": -1.056, "structure_is_from": "the Materials Project"}], "energy_above_that_mixture_meV_per_atom": -10}, "structure": {"cell": {"a": 6.576, "b": 7.312, "c": 7.585, "alpha": 103.03, "beta": 114.08, "gamma": 106.83}, "sites": [["Cs", "2i", 0.187, 0.0351, 0.3263], ["P", "2i", 0.3217, 0.5119, 0.1707], ["Te", "2i", 0.1806, 0.5841, 0.7502], ["O", "2i", 0.0424, 0.6716, 0.4791], ["O", "2i", 0.1059, 0.3907, 0.1966], ["O", "2i", 0.2288, 0.4088, 0.9282], ["O", "2i", 0.3992, 0.7407, 0.2386], ["O", "2i", 0.471, 0.5508, 0.7107]], "relaxed_in": "r²SCAN", "before_relaxation": {"source": "a guess, made by putting other elements into another crystal's structure, and relaxing or resizing it with learned potentials", "space_group": "P-1", "cell": {"a": 6.579, "b": 7.274, "c": 7.654, "alpha": 102.01, "beta": 113.4, "gamma": 108.33}, "sites": [["Cs", "2i", 0.1945, 0.0409, 0.3339], ["P", "2i", 0.3221, 0.5189, 0.1682], ["Te", "2i", 0.1811, 0.5822, 0.7477], ["O", "2i", 0.042, 0.6748, 0.4763], ["O", "2i", 0.1071, 0.3985, 0.2008], ["O", "2i", 0.2254, 0.4093, 0.9298], ["O", "2i", 0.4033, 0.7496, 0.2278], ["O", "2i", 0.4723, 0.5417, 0.7127]]}}, "notes_on_the_results": {"notes": ["Through its 4 O, P shares corners with 3 Te. Through its 5 O, Te shares an edge with 1 Te, and corners with 3 P. That count leaves out Cs.", "The formation energy is relative to bcc Cs, black P (measured enthalpies usually start from red P or else from white P, which lies higher), trigonal Te and O₂ molecules.", "No moments survive from a start with parallel spins.", "The band gap is indirect, from a point near k = (−0.43, 0.3, 0.34) to a point near k = (−0.14, 0.22, 0.45). The least direct gap lies at a point near k = (−0.36, 0.36, 0.5). Here k is in the reciprocal axes of the conventional cell."]}, "run_times": {"relaxation_and_ground_state": ["The learned potential PET-MAD, first guess at the structure, which DFT may not use (16 atoms): 14 s on 4 vCPUs (AMD EPYC).", "r²SCAN single point, 2 runs (16 atoms): 5 s (36 k-points, spin-polarised) and 8 s (150 k-points) on 16 vCPUs (AMD EPYC).", "r²SCAN single point (16 atoms, 3×3×3 k-mesh): 6 s on 4 vCPUs (AMD EPYC).", "r²SCAN relaxation (16 atoms, 36 k-points, 11 steps): 9 s on 16 vCPUs (AMD EPYC).", "r²SCAN single point with band energies, 2 runs (16 atoms, 36 k-points): 8 s (bands at 156 k-points) and 12 s (bands at 52 k-points) on 16 vCPUs.", "r²SCAN+SOC single point with band energies (16 atoms, 3×3×3 k-mesh, bands at 15 k-points): 15 s on 16 vCPUs (AMD EPYC).", "Together these used 17 vCPU-minutes."]}}